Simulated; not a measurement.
{"formula": "LaYCu2GeSi", "space_group": "P3m1", "property": "electric field gradients and quadrupole couplings", "method": {"name": "r²SCAN", "program": "dft", "known_error": "In our tests on 74 crystals, 83 quadrupole couplings of various elements lay typically 10% from the measured ones, and within 25% four times in five, though small ones can be far off."}, "notes": ["The gradients are for atoms at rest. Vzz is the tensor's principal value of largest size. A coupling is the size of eQVzz/h, for the isotope's tabulated quadrupole moment Q (Stone, IAEA, INDC(NDS)-0833, 2021). A site's number counts its element's sites in the structure's order."], "caution": "Some of these results are doubtful; see the notes after them.", "values": {"sites": {"La": {"Vzz_1e21_V_per_m2": -4.19, "asymmetry": 0.0, "isotope": "139La", "quadrupole_coupling_size_MHz": 20.9, "highest_NQR_line_MHz": 4.47}, "Y": {"Vzz_1e21_V_per_m2": -0.94, "asymmetry": 0.0}, "Cu1": {"Vzz_1e21_V_per_m2": 7.81, "asymmetry": 0.0, "Vzz_axis": "along c", "isotope": "63Cu", "quadrupole_coupling_size_MHz": 41.6, "highest_NQR_line_MHz": 20.8}, "Cu2": {"Vzz_1e21_V_per_m2": 7.95, "asymmetry": 0.0, "Vzz_axis": "along c", "isotope": "63Cu", "quadrupole_coupling_size_MHz": 42.3, "highest_NQR_line_MHz": 21.1}, "Ge": {"Vzz_1e21_V_per_m2": 0.07, "asymmetry": 0.0, "isotope": "73Ge", "quadrupole_coupling_size_MHz": 0.339, "highest_NQR_line_MHz": 0.057}, "Si": {"Vzz_1e21_V_per_m2": -0.3, "asymmetry": 0.0}}}, "structure": {"cell": {"a": 4.206, "c": 7.928}, "sites": [["La", "1a", 0, 0, 0], ["Y", "1a", 0, 0, 0.4971], ["Cu", "1b", "1/3", "2/3", 0.2694], ["Cu", "1c", "2/3", "1/3", 0.7252], ["Ge", "1b", "1/3", "2/3", 0.7343], ["Si", "1c", "2/3", "1/3", 0.2626]], "relaxed_in": "r²SCAN", "starting_structure": "a calculated one from the Open Quantum Materials Database"}, "ground_state": {"method": "r²SCAN", "program": "dft", "energy_above_hull_meV_per_atom": 7, "magnetic_order": "none"}, "notes_on_the_results": {"notes": ["By Löwdin's projections, Cu1's d orbitals hold 9.69 electrons, and dxy + dx²−y² − (dxz + dyz)/2 − dz² is −0.06, with z along the axis of Vzz; Cu2's d orbitals hold 9.70 electrons, and dxy + dx²−y² − (dxz + dyz)/2 − dz² is −0.05, with z along the axis of Vzz. These counts move charge from anions to cations, so they compare only between sites with like neighbours, and to about 0.03 electron. A positive imbalance makes Vzz more positive, but uneven p orbitals, which aren't counted, often outweigh it.", "At La, Y, Ge and Si, a coarser mesh of k-points may change the gradient by up to a quarter, or by 0.04 × 10²¹ V/m² where it is small."]}, "run_times": {"this_property": ["r²SCAN single point with electric field gradients (6 atoms, 3,993 k-points): 30 s on 16 vCPUs (AMD EPYC).", "r²SCAN single point with electric field gradients (6 atoms, 1,800 k-points): 50 s on 4 vCPUs (AMD EPYC).", "r²SCAN single point (6 atoms, 972 k-points): 40 s on 4 vCPUs (AMD EPYC).", "Together these used 14 vCPU-minutes."]}}